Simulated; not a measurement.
{"step": "SiH2I* → SiH2* + I*", "face": "Mo(111)", "about": "Part of a network of reactions for the thermal atomic layer deposition of Mo on itself. The slab was cut from the crystal at rev-vdW-DF2's lattice (a = 3.149 Å), and is 9.7 Å thick, with its lowest 50% of atoms held. In rev-vdW-DF2 its surface energy is 8% above that of the lowest face that was tried, (110). In rev-vdW-DF2's tests of this slab with Cl, CO and an adatom, a finer k-mesh than the energies' moved an energy of adsorption by up to 0.03 eV (1.5%), a wider cell (where the site was the same) by 0.010 eV (0.6%), and more held layers by 0.06 eV (3.7%), where the percentages are of those energies' mean size.", "method": "Plane-wave PAW DFT in our DFT code. rev-vdW-DF2 made the structures and vibrations, from starts that learned potentials proposed, and r²SCAN+rVV10, optB88-vdW and RPBE are single points on those structures. optB88-vdW is close kin to rev-vdW-DF2, so their agreement shows little, and RPBE has no dispersion, so it binds large fragments too weakly. A star marks what is adsorbed. Each fragment is alone in its cell on a clean face, where a film that grows is crowded and rough. Energies are electronic, with no zero-point energy unless they say so. The slab is Mo84, with its lowest 42 atoms held, in a cell of 1.20 nm² by 25 Å, with a dipole correction. Its k-mesh is 2×2 shifted for structures and 3×3 shifted for energies, which are extrapolated from a Gaussian smearing of 0.2 eV. Each energy had a search for lower electronic states. rev-vdW-DF2's also tested for a magnet, and the other methods have spin only where it found one. Wavenumbers are with the slab held still, so by the reduced mass the stretch of a bond to one of its atoms is too low, by up to about half where that atom is much the lighter. Reactants and products are each at their lowest found, and apart, from runs that aren't among those timed here. Atoms count as bonded within 1.22 times the sum of their covalent radii plus 0.1 Å, and hollows of different stacking aren't told apart.", "search": "The learned potential PET-MAD began 18 scans and 40 guesses with the bonds half made, and refined the lowest, which it also tried at 24 other places. Another learned potential climbed from 32 copies of the lowest tops. DFT tried 1 of the lowest paths, and a lower one may exist. Moves between sites and conformers are taken to be faster than the step. One calculator jumped between all these structures, which is the likely cause of any warning on its trajectory's energy.", "known_errors": ["Against 15 barriers of small molecules on Ru, Rh, Ir and NiAl, derived from measurements (three are those of functionals that match molecular beams, one of them RPBE), the mean absolute error was 0.41 eV (46% of the mean size) in rev-vdW-DF2, 0.50 (55%) in r²SCAN+rVV10, 0.35 (39%) in optB88-vdW and 0.16 (18%) in RPBE. On average rev-vdW-DF2 put the 7 from the gas 0.56 eV (77%) too low, the 5 splittings on the surface 0.29 eV (31%) too low and the 3 recombinations 0.28 eV (22%) too high. In rev-vdW-DF2, 29 differences between them of over 0.2 eV (0.87 on average) were 58% off, and 86% had the right sign. So rev-vdW-DF2 missed our pass mark (0.2 eV and 25%, with differences under 50% off and 85% right in sign). RPBE met it. Trends between faces are barely tested. No measured case had a halogen, a precursor or a large ligand, or was on Mo or a silicide.", "A random 162 steps were searched again on PET-MAD alone, about three times as hard and from another seed. In rev-vdW-DF2 its top was over 0.1 eV lower (about 14% of a typical barrier) in 24, and that much higher in 11. Only 10 of the lower ones were converged saddles that lead to the products, and those were at most 0.5 eV lower.", "As a test of the program alone, VASP made r²SCAN+rVV10 single points on the same structures for 1099 steps of smaller fragments without spin. Its barriers differed from our DFT code's by a mean 0.004 eV (0.6% of their mean size), and by at most 0.03."], "outcome": "On the lowest proposed path DFT found no saddle, and its start relaxed straight to the products. The top is no stationary point: DFT relaxed it with its reacting coordinates held where PET-MAD's path was highest, and with springs on any other bond within the adsorbate that was about to part. Its distances from the slab were held too, as a first relaxation slid away from that point or was otherwise unsound.", "rates": {"about": "By transition-state theory, at kT/h over the highest in free energy of the top and the two sides, with no tunnelling, diffusion or count of equivalent paths. Where two fragments meet, a constant is per site, and is to be multiplied by both coverages. The adsorbate's atoms vibrate harmonically on a rigid slab, with imaginary modes and those under 50 cm⁻¹ raised to that, which understates the entropy of what is loosely bound.", "°C": [200, 300, 400], "backward": {"rev-vdW-DF2_zero_point_change_to_the_top_eV": -0.01, "rev-vdW-DF2_prefactor_over_the_top_at_300_°C_per_s": "5.8e+12", "log10_rate_constant_per_s": {"rev-vdW-DF2": [-7.6, -4.0, -1.5], "r²SCAN+rVV10": [-10.4, -6.3, -3.5], "optB88-vdW": [-6.5, -3.1, -0.7], "RPBE": [-7.0, -3.5, -1.0], "range": [3.9, 3.2, 2.8], "range_without_RPBE": [3.9, 3.2, 2.8]}}}, "in_rev-vdW-DF2": {"apart": {"I*": "I to 3 Mo", "SiH2*": "Si to 7 Mo; H to 1 Mo (×2)"}, "along_the_path": {"top": {"eV_against_the_top_on_the_structures_mesh": 0.0, "parting_Si1–I4_Å": 2.9, "bonded": "Si to 4 Mo; H to 1 Mo (×2); I to 1 Mo"}, "after": {"eV_against_the_top_on_the_structures_mesh": -1.6, "parting_Si1–I4_Å": 3.87, "bonded": "Si to 7 Mo; H to 1 Mo (×2); I to 3 Mo"}}, "at_the_top": {"bonds_to_the_slab_Å": {"Si1–Mo(s)": [2.37, 2.57, 2.63, 3.09], "H2–Mo(s)": [2.15], "H3–Mo(s)": [2.09], "I4–Mo(s)": [2.84]}, "own_bonds_Å": {"Si1–H2": 1.57, "Si1–H3": 1.58, "Si1–I4": 2.9}, "bader_charge_e": -0.67, "bader_charges_e": {"Si1": 1.0, "H2": -0.62, "H3": -0.61, "I4": -0.44}, "work_function_eV": {"clean": 4.27, "with_it": 4.47}, "d_band_centre_of_the_bonded_atoms_when_clean_eV": -0.15, "largest_move_of_a_slab_atom_Å": 0.17, "wavenumbers_cm-1": "95i 27 40 109 243 338 431 466 580 907 1664 1706", "structure_Å": "Si1 0.00 0.00 1.23; H2 -1.40 0.20 1.91; H3 0.99 1.03 1.89; I4 0.81 -2.36 2.72; Mo(s) -0.51 1.40 -1.48; Mo(s) 0.36 -1.12 -0.83; Mo(s) 2.07 1.03 0.10; Mo(s) -2.32 -0.49 0.10; Mo(s) 1.16 -3.43 0.11"}}, "notes": ["SiH2I* has no energy, as it relaxed to SiH* + H* + I*."], "run_times": ["a search for a fragment's poses with the learned potential PET-MAD (88 atoms): 204 s on 16 vCPUs (AMD EPYC).", "a search for a step's saddles with the learned potential PET-MAD (88 atoms): 370 s on 16 vCPUs (AMD EPYC).", "rev-vdW-DF2 search for a saddle and its ends in our DFT code, with the learned potential PET-MAD choosing the steps, 2 runs (88 atoms): 1,252 to 1,874 s each on 16 vCPUs (AMD EPYC, Intel Xeon).", "rev-vdW-DF2 relaxation of a slab in our DFT code (84 atoms): 71 s on 16 vCPUs (Intel Xeon).", "rev-vdW-DF2 single point on a slab in our DFT code, with a search for lower electronic states, 3 runs (84 to 88 atoms): 55 to 929 s each on 16 vCPUs (AMD EPYC, Intel Xeon).", "r²SCAN+rVV10 single point on a slab in our DFT code, with a search for lower electronic states, 2 runs (84 to 88 atoms): 183 to 350 s each on 16 vCPUs (AMD EPYC, Intel Xeon).", "optB88-vdW single point on a slab in our DFT code, with a search for lower electronic states, 2 runs (84 to 88 atoms): 81 to 108 s each on 16 vCPUs (Intel Xeon).", "RPBE single point on a slab in our DFT code, with a search for lower electronic states, 2 runs (84 to 88 atoms): 110 to 168 s each on 16 vCPUs (Intel Xeon).", "searches for saddles and their ends with a learned potential, and not DFT (88 atoms): 41 s on one shared H100.", "rev-vdW-DF2 relaxation of a held top in our DFT code, with the learned potential PET-MAD choosing the steps (88 atoms): 211 s on 16 vCPUs (Intel Xeon).", "rev-vdW-DF2 force constants of an adsorbate by finite differences in our DFT code (88 atoms): 1,520 s on 16 vCPUs (Intel Xeon)."]}